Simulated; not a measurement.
{"formula": "MnNiAl2", "space_group": "P4/mmm", "property": "plasma frequency and Fermi velocity", "method": {"name": "r²SCAN", "program": "The DFT code and BoltzTraP2 26.3.1", "known_error": "In our tests on 28 metals, its plasma frequencies missed the measured ones by 13% in the median and were mostly too high, most of all in the magnets Fe and FeSn, at 1.7 and 2.6 times the measured."}, "notes": ["BoltzTraP2 interpolated the bands from 855 irreducible k-points. The sums over the Fermi surface are at 300 K, without spin–orbit coupling. The plasma frequency is Drude's, unscreened. All electrons are taken to have one mean free path λ, which isn't calculated. Correlations that make electrons heavier are left out.", "These are the figures of the magnetic order that is given, and can change much with that order.", "The remaining notes are on the crystal's structure and ground state.", "r²SCAN can give a metal moments that are too large, or that the real one lacks, and can choose the wrong order."], "caution": "The crystal's structure or ground state is in some doubt; see the notes after the results.", "structure": {"cell": {"a": 3.994, "c": 3.186}, "sites": [["Mn", "1a", 0, 0, 0], ["Ni", "1c", 0.5, 0.5, 0], ["Al", "2e", 0, 0.5, 0.5]], "relaxed_in": "r²SCAN", "starting_structure": "a calculated one from the Alexandria database"}, "values": {"plasma_frequency_eV": 6.11, "rms_fermi_velocity_1e5_m_per_s": 6.2, "resistivity_times_mean_free_path_1e-16_ohm_m2": 8.69, "lowest_plasma_frequency_eV": 5.65, "highest_plasma_frequency_eV": 6.95, "resistivity_times_mean_free_path_along_best_axis_1e-16_ohm_m2": 7.01, "resistivity_times_mean_free_path_along_worst_axis_1e-16_ohm_m2": 9.87, "spin_polarisation_of_current_percent": 35}, "ground_state": {"method": "r²SCAN", "program": "dft", "energy_above_hull_meV_per_atom": 57, "magnetic_order": "ferromagnetic"}, "notes_on_the_results": {"notes": ["The plasma frequency is 5.65 eV in the ab plane and 6.95 along c, with a root mean square of 6.11.", "The resistivity times λ is 9.87 × 10⁻¹⁶ Ω m² in the ab plane and 7.01 along c, with a harmonic mean of 8.69.", "The mean plasma frequency is 5.02 eV for the majority spin and 3.48 eV for the minority spin, which add in squares. In these sums the two spins have 0.21 and 0.26 states per eV and atom, with root-mean-square velocities of 7.65 and 4.73 × 10⁵ m/s. With one relaxation time, the current's spin polarisation is 35%, in favour of the majority spin.", "The remaining notes are on the crystal's structure and ground state.", "Another structure of this formula, one from the Materials Project in space group P4/mmm too but with its atoms arranged differently, lies 48 meV per atom below the crystal."]}, "run_times": {"this_property": ["r²SCAN single point with band energies (4 atoms, 4,032 k-points, bands at 140 k-points, spin-polarised): 38 s on 4 vCPUs (Intel Xeon).", "r²SCAN single point with band energies, 4 runs (4 atoms, 4,032 k-points, spin-polarised): from 7 s (bands at 320 k-points) to 10 s (bands at 855 k-points) on 16 vCPUs (AMD EPYC), summing to 35 s.", "BoltzTraP2, band interpolation and Boltzmann transport, 3 runs (4 atoms, 6 bands): from 10 s (140 irreducible k-points) to 15 s (855 irreducible k-points) on 4 vCPUs (AMD EPYC), summing to 37 s.", "Together these used 14 vCPU-minutes."]}}